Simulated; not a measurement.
{"formula": "Rh2PtZn8", "space_group": "Immm", "property": "orbital make-up of the electronic states", "method": {"name": "r²SCAN, with Löwdin's projections of the states", "program": "our DFT code", "known_error": "In our tests on 61 crystals, our DFT code and VASP agreed within 0.05 eV on a centre and 1 point on a share nine times in ten, but another choice of orbitals often changes a share by 10 to 60% of itself, and typically moves a centre by 0.1 eV, or by 0.3 for an early metal's d and 0.7 for a metal's p."}, "notes": ["Our DFT code projects the states on free atoms' orbitals, made orthogonal by Löwdin's method, and our own script averages over energy, so counts and shares are approximate.", "A shell's centre is the mean energy of the middle 80% of its filled states, over all its element's atoms, and its marks are the means around their 10% and 90% points. Its count includes its share of the bonds, so a formally empty shell has one too.", "In our tests against measurement (in arXiv:1505.05245 and arXiv:2007.11150), r²SCAN put the d states of Zn and Cd 1.6 to 3.2 eV too high.", "Energies are from the Fermi level, and states are counted down to −12 eV, or −17 for Zn 3d. A shell may have gaps between its marks, so its centre is a mean and needn't be a level. Weight in a distant band can pull a mark far out, and the centre too.", "Densities of states are of both spins, and are converged to about 5%, except beside narrow peaks and in dips. Those at the Fermi level are averaged over about 0.1 eV, so beside a steep edge they take in its tail.", "These states are calculated without spin–orbit coupling, which would split Pt 5d."], "caution": "Some of these results are doubtful; see the notes after them.", "structure": {"cell": {"a": 4.108, "b": 6.683, "c": 11.358}, "sites": [["Rh", "4i", 0, 0, 0.2935], ["Pt", "2a", 0, 0, 0], ["Zn", "4h", 0, 0.1879, 0.5], ["Zn", "4j", 0.5, 0, 0.1485], ["Zn", "8l", 0, 0.2957, 0.1473]], "relaxed_in": "r²SCAN", "starting_structure": "a calculated one from the Alexandria database"}, "values": {"filled_shells": {"Rh 4d": {"electrons_per_atom": 8.9, "centre_eV": -2.37, "lower_mark_eV": -5.0, "upper_mark_eV": -1.1}, "Pt 5d": {"electrons_per_atom": 9.4, "centre_eV": -3.75, "lower_mark_eV": -6.3, "upper_mark_eV": -2.2}, "Zn 3d": {"electrons_per_atom": 10.0, "centre_eV": -7.52, "lower_mark_eV": -8.1, "upper_mark_eV": -6.9}}, "states_at_the_fermi_level_per_eV_per_atom": 0.29, "mean_states_per_eV_per_atom_in_ranges_from_the_fermi_level": {"−1.5 to 0 eV": 0.43, "−0.3 to 0 eV": 0.29, "0 to 0.3 eV": 0.32, "0 to 1.5 eV": 0.26}, "shares_at_the_fermi_level_percent": {"Rh 4d": 28, "Pt 5d": 6, "Zn 3d": 2, "the rest": 65}, "states_at_the_fermi_level_per_eV_per_atom_of_its_element": {"Rh 4d": 0.44, "Pt 5d": 0.19, "Zn 3d": 0.007}}, "ground_state": {"method": "r²SCAN", "program": "our DFT code", "energy_above_hull_meV_per_atom": 62, "magnetic_order": "none"}, "notes_on_the_results": {"notes": ["Within 1.5 eV of the Fermi level the density of states, per eV and atom and averaged over about 0.1 eV, is highest (0.72) at −1.45 eV. Within 1.5 eV of the Fermi level it is lowest (0.22) at +0.80 eV.", "The rest of the states lies in shells that aren't named, such as most elements' outer s, or in no orbital, as between the atoms. At the Fermi level it is so large that the named shells are a poor description. Most metals' empty p shells aren't projected on, so their neighbours' counts and shares take in part of that weight."]}, "run_times": {"this_property": ["Our DFT code, r²SCAN single point with density of states (11 atoms, 9×9×9 k-mesh, 17×17×17 k-mesh for the density of states): 46 s on 16 vCPUs (AMD EPYC)."]}}